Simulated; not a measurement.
{"formula": "Ni3ZnSi2", "space_group": "P6/mmm", "property": "electric field gradients and quadrupole couplings", "method": {"name": "r²SCAN", "program": "our DFT code", "known_error": "In our tests on 74 crystals, 83 quadrupole couplings of various elements lay typically 10% from the measured ones, and within 25% four times in five, though small ones can be far off."}, "notes": ["The gradients are for atoms at rest. Vzz is the tensor's principal value of largest size. A coupling is the size of eQVzz/h, for the isotope's tabulated quadrupole moment Q (Stone, IAEA, INDC(NDS)-0833, 2021).", "The gradient at Ni is less sure than the known error says. In our repeats of gradients over 0.3 × 10²¹ V/m² that passed our other checks, our DFT code's and VASP's sizes differed by over a quarter at 17 of 48 sites of Ni and 12 of 44 of Ir, against 4% of all others."], "caution": "Some of these results are doubtful; see the notes after them.", "structure": {"cell": {"a": 4.917, "c": 3.685}, "sites": [["Ni", "3f", 0.5, 0, 0], ["Zn", "1a", 0, 0, 0], ["Si", "2d", "1/3", "2/3", 0.5]], "relaxed_in": "r²SCAN", "starting_structure": "a calculated one from the Alexandria database"}, "values": {"sites": {"Ni": {"Vzz_1e21_V_per_m2": 3.73, "asymmetry": 0.26, "isotope": "61Ni", "quadrupole_coupling_size_MHz": 14.6, "highest_NQR_line_MHz": 7.38}, "Zn": {"Vzz_1e21_V_per_m2": 12.8, "asymmetry": 0.0, "Vzz_axis": "along c", "isotope": "67Zn", "quadrupole_coupling_size_MHz": 37.8, "highest_NQR_line_MHz": 11.3}, "Si": {"Vzz_1e21_V_per_m2": -6.33, "asymmetry": 0.0}}}, "ground_state": {"method": "r²SCAN", "program": "our DFT code", "energy_above_hull_meV_per_atom": 31, "magnetic_order": "none"}, "notes_on_the_results": {"notes": ["At Ni and Si, a coarser mesh of k-points may change the gradient by up to a quarter, or by 0.04 × 10²¹ V/m² where it is small.", "The remaining notes are on the crystal's structure and ground state.", "Another structure of this formula, one from the Materials Project in space group P1, lies 16 meV per atom below the crystal."]}, "run_times": {"this_property": ["Our DFT code, r²SCAN single point with electric field gradients, 2 runs (6 atoms): 24 s (2,873 k-points) and 42 s (6,358 k-points) on 4 vCPUs (Intel Xeon)."]}}